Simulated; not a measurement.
{"formula": "Zr5Mn4Zn", "space_group": "P4/mmm", "property": "relaxed structure and formation energy", "method": {"name": "r²SCAN", "program": "dft", "known_error": "On magnetic metals in our tests, it missed measured formation enthalpies by 0.08 eV per atom and volumes by 2% on average. Its competing phases and elements may have used any of our builds. Put on one zero, their energies agreed within 0.13 meV per atom in nine of ten, but about one magnetic run in fifty ended in another state."}, "notes": ["A learned potential took the relaxation's first steps, and DFT finished it. No distortion of lower symmetry was looked for, except any that an order of spins or orbitals brings, so the crystal may be unstable against one.", "The hull is built from a list of measured and predicted phases of these elements, in the same method. Most of those were relaxed by a learned potential and then loosely by DFT, which in a few left the potential's cell as it was.", "In our tests the cohesive energies of 22 transition metals missed by 0.4 eV per atom on average, and a compound carries its elements' errors in proportion.", "The states at the Fermi level are averaged over about 0.1 eV.", "A label such as Zr1 counts that element's sites, in the structure's order.", "The formation energy is relative to ω-Zr (lower in r²SCAN than its usual form), antiferromagnetic δ-Mn (lower in r²SCAN than its usual form) and hcp Zn.", "Our list of phases has no other structure of this formula, so none was compared.", "r²SCAN can give a metal moments that are too large, or that the real one lacks, and can choose the wrong order.", "r²SCAN's large moments on Mn made several metals' volumes over 5% too large in our tests."], "caution": "Some of these results are doubtful; see the notes after them.", "structure": {"cell": {"a": 3.092, "c": 19.729}, "sites": [["Zr", "1a", 0, 0, 0], ["Zr", "2g", 0, 0, 0.1992], ["Zr", "2g", 0, 0, 0.4008], ["Mn", "2h", 0.5, 0.5, 0.1013], ["Mn", "2h", 0.5, 0.5, 0.3008], ["Zn", "1d", 0.5, 0.5, 0.5]], "relaxed_in": "r²SCAN", "before_relaxation": {"source": "a guess, made by putting other elements into a known structure and scaling its cell", "space_group": "P4/mmm", "cell": {"a": 3.226, "c": 16.016}, "sites": [["Zr", "1a", 0, 0, 0], ["Zr", "2g", 0, 0, 0.1992], ["Zr", "2g", 0, 0, 0.3938], ["Mn", "2h", 0.5, 0.5, 0.0995], ["Mn", "2h", 0.5, 0.5, 0.3017], ["Zn", "1d", 0.5, 0.5, 0.5]]}}, "values": {"formation_energy_eV_per_atom": -0.062, "energy_above_hull_meV_per_atom": 105, "cohesive_energy_eV_per_atom": 4.35, "band_gap_eV": 0.0, "states_at_fermi_level_per_eV_per_atom": 0.63, "unenhanced_sommerfeld_coefficient_mJ_per_K2_per_mol_of_atoms": 1.49, "density_g_per_cm3": 6.53, "volume_Å3_per_atom": 18.86, "magnetic_order": "antiferromagnetic", "kind_of_order_is_decided_in_this_method": false, "net_moment_μB_per_formula_unit": 0.0, "dimensions_of_bonding": 3, "is_polar": false, "nearest_neighbours_Å": {"Zr–Mn": 2.92, "Zr–Zn": 2.93}, "neighbours": {"Zr1": "8 Mn at 2.96 Å and 4 Zr at 3.09 Å [cuboctahedron]", "Zr2": "8 Mn (4 at 2.92 and 4 at 2.97 Å) and 4 Zr at 3.09 Å [cuboctahedron]", "Zr3": "4 Zn at 2.93 Å, 4 Mn at 2.94 Å and 4 Zr at 3.09 Å [cuboctahedron]", "Mn1": "8 Zr (4 at 2.92 and 4 at 2.96 Å) and 4 Mn at 3.09 Å [cuboctahedron]", "Mn2": "8 Zr (4 at 2.94 and 4 at 2.97 Å) and 4 Mn at 3.09 Å [cuboctahedron]", "Zn": "8 Zr at 2.93 Å and 4 Zn at 3.09 Å [cuboctahedron]"}, "shortest_distances_of_other_pairs_Å": {"Mn–Zn": 3.93}, "lowest_mixture_of_other_formulas": [{"formula": "ZrMn2", "space_group": "P6_3/mmc", "share_of_atoms": 0.6, "formation_energy_eV_per_atom": -0.171, "structure_is_from": "the Materials Project"}, {"formula": "ZrZn", "space_group": "Pm-3m", "share_of_atoms": 0.2, "formation_energy_eV_per_atom": -0.322, "structure_is_from": "the Materials Project"}, {"formula": "Zr", "share_of_atoms": 0.2}], "energy_above_that_mixture_meV_per_atom": 105}, "notes_on_the_results": {"notes": ["The crystal's relaxation moved far from the starting structure.", "The magnetic order is undecided, since the lowest states are too close to rank with confidence."]}, "run_times": {"relaxation_and_ground_state": ["The learned potential PET-OMat, first guess at the structure, which DFT may not use (10 atoms): 10 s on 4 vCPUs (AMD EPYC).", "r²SCAN single point, 9 runs (10 atoms, spin-polarised): from 30 s (162 k-points, light settings) to 3.0 min (50 k-points) on 4 vCPUs (AMD EPYC), summing to 8.8 min.", "r²SCAN relaxation, 17 runs (spin-polarised): from 15 s (10 atoms, 196 k-points, 4 steps) to 73 s (20 atoms, 242 k-points, 5 steps) on 16 vCPUs (AMD EPYC), summing to 11 min.", "r²SCAN single point, 16 runs (10 atoms, spin-polarised): from 14 s (256 k-points, light settings) to 36 s (484 k-points) on 4 vCPUs (AMD EPYC), summing to 6.0 min.", "r²SCAN single point, 33 runs (spin-polarised): from 10 s (20 atoms, 128 k-points, light settings) to 59 s (40 atoms, 64 k-points, light settings) on 16 vCPUs (AMD EPYC), summing to 10 min.", "r²SCAN single point with band energies (20 atoms, 242 k-points, bands at 104 k-points, spin-polarised): 56 s on 16 vCPUs (AMD EPYC).", "Together these used 7.0 vCPU-hours."]}}